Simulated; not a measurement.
{"formula": "MnFe2O4", "space_group": "Fd-3m", "property": "the elastic constants, and the bulk, shear and Young's moduli", "method": {"name": "small strains, starting from the crystal as relaxed in AM05", "program": "VASP 6.6.1", "run_in": "AM05", "as_run": ["VASP strained the relaxed crystal, in AM05."], "in_general": "The cell is strained slightly along each independent direction, its atoms are relaxed, and the elastic constants are read from the stresses, in the ground state's own method and magnetic order. The moduli are Hill's means for a dense polycrystal at 0 K. They say how a perfect crystal gives at first, and nothing of when it yields or breaks. Our DFT code, VASP or ABINIT gives the forces and stresses, and our own scripts fit the constants to them. Outside our DFT code they also relax the atoms, and they correct VASP's stress for its cutoff.", "caveats": ["The ground state's runs didn't search the filling of the open d or f shell, so a state of lower energy, perhaps with a gap, may have been missed.", "It is calculated as a normal spinel, with all the Mn on the tetrahedral sites. Real samples are partly inverted."]}, "notes": ["VASP strained the relaxed crystal, in AM05."], "structure": {"origin_choice": 2, "cell": {"a": 8.319}, "sites": [["Mn", "8a", 0.125, 0.125, 0.125], ["Fe", "16d", 0.5, 0.5, 0.5], ["O", "32e", 0.2543, 0.2543, 0.2543]], "relaxed_in": "AM05", "starting_structure": "a measured one from the Crystallography Open Database"}, "values": {"bulk_modulus_in_GPa": null, "shear_modulus_in_GPa": null, "Young's_modulus_in_GPa": null}, "notes_on_the_results": {"notes": ["Stiffness: no result. A strained cell's calculation didn't finish."]}, "run_times": {"this_calculation": ["The learned potential PET-OMat, finite-difference Hessian to precondition DFT's relaxation (14 atoms): 10 s on 4 vCPUs (AMD EPYC).", "VASP, AM05 relaxation in a fixed cell for the elastic constants, unfinished (14 atoms, 10×10×10 k-mesh, spin-polarised): 6.0 h on 16 vCPUs (Intel Xeon).", "Together these used 96 vCPU-hours."]}}